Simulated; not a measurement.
{"formula": "ScSe5", "space_group": "Cmcm", "property": "one free layer's structure and bands, and the energy to peel it off the crystal", "method": {"name": "r²SCAN+rVV10", "program": "dft", "known_error": "In our tests its exfoliation energies lay within the wide scatter of measurements for three crystals and 35% under the one measurement for a fourth, and of gapless layers only graphene has been compared, whose work function it put 0.3 eV too low."}, "notes": ["The layer's values leave out spin–orbit coupling.", "The shortest contact between the crystal's layers is Se–Se.", "The layer was relaxed with about 14 Å of vacuum between its images, keeping its symmetry, and wasn't tested for distortions or unstable vibrations. Its cell is converged to about 0.3% by its stress, with any steps made between relaxations in fixed cells.", "The space group and the ground state are the bulk crystal's, as are the sizes of the errors in the later notes, though their warnings about the method hold for the layer too."], "structure": {"free_layer": {"layer_group_in_its_standard_setting": "pmmn", "cell": {"a": 3.514, "b": 12.345, "gamma": 90.0}, "columns": ["element", "x", "y", "height_Å"], "atoms": [["Sc", 0.75, 0.25, -1.039], ["Sc", 0.25, 0.75, 1.039], ["Se", 0.25, 0.1564, -2.853], ["Se", 0.25, 0.3436, -2.853], ["Se", 0.75, 0.75, -1.005], ["Se", 0.25, 0.5637, -0.463], ["Se", 0.25, 0.9363, -0.463], ["Se", 0.75, 0.0637, 0.463], ["Se", 0.75, 0.4363, 0.463], ["Se", 0.25, 0.25, 1.005], ["Se", 0.75, 0.6564, 2.853], ["Se", 0.75, 0.8436, 2.853]], "relaxed_in": "r²SCAN+rVV10"}, "bulk_crystal": {"cell": {"a": 3.52, "b": 14.296, "c": 12.259}, "sites": [["Sc", "4c", 0, 0.1765, 0.25], ["Se", "4c", 0, 0.82, 0.25], ["Se", "8f", 0, 0.2835, 0.0632], ["Se", "8f", 0, 0.449, 0.6554]], "relaxed_in": "r²SCAN+rVV10", "starting_structure": "a calculated one from the Alexandria database"}}, "values": {"exfoliation_energy_meV_per_Å2": 17.3, "exfoliation_energy_meV_per_atom": 62, "layer_band_gap_eV": 0.0, "layer_states_at_fermi_level_per_eV_per_atom": 0.26, "layer_work_function_eV": 5.76, "layer_magnetic_order": "none", "layer_thickness_between_outermost_nuclei_Å": 5.71, "layer_strain_when_freed_percent": {"least": -0.2, "greatest": 0.7}, "layer_spacing_in_the_crystal_Å": 7.15, "shortest_contact_between_layers_Å": 3.92}, "ground_state": {"method": "r²SCAN+rVV10", "program": "dft", "energy_above_hull_meV_per_atom": 128, "magnetic_order": "none"}, "run_times": {"this_property": ["r²SCAN+rVV10 single point, 10 runs (12 atoms): from 13 s (80 k-points, cell with vacuum) to 63 s (800 k-points) on 16 vCPUs (AMD EPYC), summing to 4.7 min.", "r²SCAN+rVV10 relaxation in a fixed cell, 4 runs (12 atoms, 80 k-points, cell with vacuum): from 17 s to 25 s (both of those: 5 steps) on 16 vCPUs (AMD EPYC), summing to 87 s.", "r²SCAN+rVV10 single point with band energies (12 atoms, 80 k-points, bands at 94 k-points, cell with vacuum): 31 s on 16 vCPUs (AMD EPYC).", "Together these used 1.8 vCPU-hours."]}}